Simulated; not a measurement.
{"formula": "BaSrMgTe3", "space_group": "Pnma", "property": "relaxed structure and formation energy", "method": {"name": "r²SCAN+rVV10", "program": "dft"}, "notes": ["A learned potential took the relaxation's first steps, and DFT finished it. No distortion of lower symmetry was looked for, except any that an order of spins or orbitals brings, so the crystal may be unstable against one.", "The values with spin–orbit coupling rest on a further run, with no atom moved. All the others leave it out.", "The hull is built from a list of measured and predicted phases of these elements, in the same method. Most of those were relaxed by a learned potential and then loosely by DFT, which in a few left the potential's cell as it was.", "A label such as Te1 counts that element's sites, in the structure's order.", "Our list of phases has no other structure of this formula, so none was compared.", "The gap in r²SCAN+rVV10 is typically 20 to 30% too narrow, by our tests.", "With spin–orbit coupling a gap in r²SCAN+rVV10 is usually too narrow, so it needn't be nearer the real one than the gap without."], "caution": "Some of these results are doubtful; see the notes after them.", "values": {"formation_energy_eV_per_atom": -1.7, "energy_above_hull_meV_per_atom": 31, "cohesive_energy_eV_per_atom": 3.95, "band_gap_eV": 1.91, "gap_is_direct": true, "least_direct_gap_eV": 1.91, "density_g_per_cm3": 4.95, "volume_Å3_per_atom": 35.34, "magnetic_order": "none", "formation_energy_with_spin_orbit_eV_per_atom": -1.692, "band_gap_with_spin_orbit_eV": 1.69, "least_direct_gap_with_spin_orbit_eV": 1.69, "dimensions_of_bonding": 3, "is_polar": false, "nearest_neighbours_Å": {"Mg–Te": 2.76, "Sr–Te": 3.29, "Ba–Te": 3.51}, "neighbours": {"Ba": "7 Te at 3.51 to 3.65 Å", "Sr": "7 Te at 3.29 to 3.62 Å", "Mg": "4 Te (1 at 2.76, 1 at 2.78 and 2 at 2.81 Å) [MgTe₄ tetrahedron, angles 104 to 115°]", "Te1": "2 Mg at 2.81 Å (115° apart), 3 Sr (2 at 3.47 and 1 at 3.59 Å) and 1 Ba at 3.65 Å", "Te2": "1 Mg at 2.78 Å, 1 Sr at 3.37 Å and 4 Ba (2 at 3.51 and 2 at 3.53 Å)", "Te3": "1 Mg at 2.76 Å, 3 Sr (2 at 3.29 and 1 at 3.62 Å) and 2 Ba at 3.59 Å"}, "lowest_mixture_of_other_formulas": [{"formula": "Ba2MgTe3", "space_group": "Pnma", "share_of_atoms": 0.5, "formation_energy_eV_per_atom": -1.759, "structure_is_from": "Alexandria"}, {"formula": "SrTe", "space_group": "Fm-3m", "share_of_atoms": 0.333, "formation_energy_eV_per_atom": -2.04, "structure_is_from": "the Materials Project"}, {"formula": "MgTe", "space_group": "P6_3mc", "share_of_atoms": 0.167, "formation_energy_eV_per_atom": -1.029, "structure_is_from": "the Materials Project"}], "energy_above_that_mixture_meV_per_atom": 31}, "structure": {"cell": {"a": 9.724, "b": 4.729, "c": 18.441}, "sites": [["Ba", "4c", 0.0744, 0.25, 0.2089], ["Sr", "4c", 0.2477, 0.25, 0.9597], ["Mg", "4c", 0.1257, 0.25, 0.6328], ["Te", "4c", 0.0128, 0.25, 0.4044], ["Te", "4c", 0.192, 0.25, 0.7793], ["Te", "4c", 0.3783, 0.25, 0.5646]], "relaxed_in": "r²SCAN+rVV10", "before_relaxation": {"source": "a calculated one from the Open Quantum Materials Database", "space_group": "Pnma", "cell": {"a": 9.865, "b": 4.761, "c": 18.547}, "sites": [["Ba", "4c", 0.0776, 0.25, 0.21], ["Sr", "4c", 0.2484, 0.25, 0.9601], ["Mg", "4c", 0.1252, 0.25, 0.6322], ["Te", "4c", 0.0138, 0.25, 0.405], ["Te", "4c", 0.1883, 0.25, 0.7795], ["Te", "4c", 0.3765, 0.25, 0.5644]]}}, "notes_on_the_results": {"notes": ["Through its 7 Te, Ba shares faces with 2 Ba, edges with 2 Ba, 5 Sr and 4 Mg, and corners with 4 Ba and 3 Sr. Through its 7 Te, Sr shares edges with 5 Ba, 6 Sr and 3 Mg, and corners with 3 Ba and 4 Mg. Through its 4 Te, Mg shares edges with 4 Ba and 3 Sr, and corners with 4 Sr and 2 Mg (Mg–Te–Mg 115°).", "The formation energy is relative to bcc Ba, fcc Sr (ferromagnetic in r²SCAN+rVV10, unlike the real metal; the moments lower that metal by about 8 meV per Sr atom), hcp Mg and trigonal Te.", "No moments survive from a start with parallel spins.", "The band gap is direct, at Γ.", "Its band edges weren't searched for again with spin–orbit coupling, so its gap with that may be too wide."], "on_the_method": {"known_error": "On compounds with a large volume per atom in our tests, it missed measured formation enthalpies by 0.06 eV per atom and volumes by 1.7% on average. Its competing phases and elements may have used any of our builds. Put on one zero, their energies agreed within 0.13 meV per atom in nine of ten, but about one magnetic run in fifty ended in another state."}}, "run_times": {"relaxation_and_ground_state": ["The learned potential PET-MAD, first guess at the structure, which DFT may not use (24 atoms): 13 s on 4 vCPUs (AMD EPYC).", "r²SCAN+rVV10 single point (24 atoms, 12 k-points, spin-polarised): 16 s on 16 vCPUs (AMD EPYC).", "r²SCAN+rVV10 single point (24 atoms, 8 k-points): 23 s on 4 vCPUs (Intel Xeon).", "r²SCAN+rVV10 relaxation, 2 runs (24 atoms): 21 s (12 k-points, 6 steps) and 21 s (60 k-points, 2 steps) on 16 vCPUs (AMD EPYC).", "r²SCAN+rVV10 single point with band energies, 2 runs (24 atoms, 12 k-points): 6 s (bands at 4 k-points) and 28 s (bands at 36 k-points) on 16 vCPUs (AMD EPYC).", "r²SCAN+rVV10+SOC single point with band energies (24 atoms, 8 k-points, bands at 12 k-points): 20 s on 16 vCPUs (AMD EPYC).", "Together these used 32 vCPU-minutes."]}}